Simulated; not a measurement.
{"material": "amorphous SiO₂/largely crystalline HfO₂ with an oxide layer of 75% Li and 25% Sr", "family": "dipole layers between amorphous silica and largely crystalline hafnia", "design": {"dopant": "Sr", "codopant": "Li", "share": 75}, "added_cations_1e14_per_cm2": {"Li": 5.44, "Sr": 1.81}, "method": "Learned potentials made this structure. NEP89 quenched the two films, and PET-MAD relaxed them, and then, with every mass set to 25 u, melted the middle of the stack at 5000 K, held it at 3200 K for 4.5 ps, cooled it to 1400 K in 9 ps and then to 100 K, and relaxed it. r²SCAN at 500 eV (PAW, Γ point, dipole correction) then relaxed it for up to 12 steps, towards 0.12 eV/Å. Atoms tagged 0 stayed where the potentials put them, and those tagged 2 moved as one body. The undoped stacks' and crystalline oxides' values were calculated beforehand in the DFT code, with the same PAW files. A threshold shift is the vacuum step of a blank, which is the same stack with a layer of HfO₂, less this stack's.", "check_against_measurements": "This method missed its check: for six elements, differences between mean shifts were 0.32 V off, where 0.25 was allowed and predicting no change gives 0.44. That supports a large change's direction, and not its size. The other quantities are unchecked. No measured shift was compared for Li. Measured with Sr alone, in other stacks: the most negative of five caps of unknown dose (Kirsch et al., Applied Physics Letters, 2008), whose shifts were 0.25 to 0.6 V in size (Sivasubramani et al., VLSI Symposium 2007).", "limits": "There is no silicon channel, gate metal or fixed charge, and the layer was put at the interface by hand. The potentials have no explicit long-range electrostatics. PET-MAD's energies favour large dipoles more than r²SCAN's do, so it probably exaggerates differences between layers. The slab's free faces can set its gap. The melt's height is fixed by an assumed volume for each oxide, which the added thickness mostly repeats.", "note": "This is one small glass. Its step scatters from glass to glass by 0.6 to 1.2 V, depending on the layer, so only the mean of many is a prediction. A state's shares are as the DFT code divides it among the atoms, and another division would give other shares.", "zero_of_the_shifts": "The blank only adds HfO₂ to HfO₂, which should shift nothing, yet its vacuum step lies 0.26 ± 0.05 V from that of the stack with no layer, for an unknown cause. So the zero of these shifts is unsure by about that much, and those from the blank were mostly more negative than the measured ones.", "threshold_shift_of_all_cells_V": {"mean": -1.035, "standard_error": 0.076, "cells": 128, "mean_from_the_stack_with_no_layer": -0.77}, "r2SCAN": {"vacuum_step_hafnia_less_silica_eV": -0.688, "slab_gap_eV": 4.415, "highest_filled_state_shares": {"O": 0.95, "Si": 0.0, "Hf": 0.05, "Li": 0.0, "Sr": 0.0}, "lowest_empty_state_shares": {"O": 0.59, "Si": 0.06, "Hf": 0.15, "Li": 0.09, "Sr": 0.11}, "threshold_shift_V": -1.236, "largest_force_left_eV_per_angstrom": 0.085, "dopants": {"Li": {"effective_coordination_number": 2.95, "oxygen_bond_angstrom": 1.934, "share_of_its_oxygens_on_Si": 0.33, "share_of_its_oxygens_on_Hf": 0.8}, "Sr": {"effective_coordination_number": 5.06, "oxygen_bond_angstrom": 2.568, "share_of_its_oxygens_on_Si": 0.45, "share_of_its_oxygens_on_Hf": 0.64}}, "Si_O_Si_bridges": 46, "oxygens_on_one_Si": 5, "O_O_bonds": 0}, "structure_from_the_learned_potentials": {"cell_angstrom": [10.5, 10.5, 28.0], "elements": "O O O O O Si O Si O O O O Si O Si O Si O Si O O O O Si O Si Si Si O Si O O O Si O Si Si O Si Si O O Si O O Si O Si O O O O O O O Si Si O O O O Si O O O O O O Si O O Si O O O O Hf O Hf Hf Hf Hf O O O O O O O Hf O O O O O O Hf O Hf Hf O O O O O O Hf O O O O Hf O Hf O O O Hf O Hf O O O O Hf O O O O O Hf Hf Hf O O Hf Hf O O Hf O Hf Hf Hf O O Li Sr Li O Sr O Li Li Li Li O", "tags": "1110100010101001100111111110100100011111110100100011001110100000010000101121112222212122212111212212111121221121212122222211221222121111121121121111111111111", "positions_angstrom": [[4.156, 1.834, 10.444], [2.438, 7.623, 9.884], [5.805, 5.848, 11.588], [7.817, 4.798, 8.078], [0.199, 4.157, 12.174], [1.522, 1.25, 6.327], [5.402, 3.393, 7.821], [4.64, 0.647, 6.458], [6.415, 0.056, 13.061], [2.52, 8.545, 5.507], [4.08, 4.74, 9.843], [1.077, 5.396, 6.808], [4.513, 0.483, 9.581], [9.558, 6.74, 8.039], [8.636, 4.002, 6.922], [9.535, 0.94, 9.375], [2.077, 7.279, 11.412], [3.071, 0.876, 6.213], [10.462, 2.067, 8.68], [5.421, 0.647, 15.392], [2.257, 8.581, 12.364], [7.487, 6.792, 9.722], [4.297, 1.487, 13.152], [9.899, 5.619, 11.914], [1.563, 0.382, 13.562], [1.053, 9.664, 12.717], [5.801, 1.318, 13.936], [1.106, 8.886, 6.224], [8.294, 6.175, 12.205], [4.436, 5.568, 5.826], [0.708, 10.421, 5.764], [0.716, 2.908, 9.839], [4.964, 9.688, 5.824], [10.241, 6.297, 6.62], [1.336, 2.779, 5.721], [6.705, 9.864, 11.636], [4.357, 5.201, 11.354], [8.189, 10.291, 11.213], [3.722, 2.373, 11.918], [9.608, 0.433, 10.92], [3.197, 6.187, 11.938], [9.479, 5.232, 10.259], [2.011, 4.146, 6.354], [0.304, 9.897, 11.266], [1.316, 8.785, 7.851], [4.153, 4.334, 8.306], [2.112, 2.52, 12.035], [5.995, 3.208, 6.296], [0.04, 7.7, 5.842], [4.352, 5.691, 7.446], [0.577, 6.739, 11.61], [0.013, 8.908, 13.734], [7.597, 3.036, 6.191], [9.241, 5.176, 5.952], [3.128, 10.128, 9.519], [0.627, 2.809, 11.433], [7.094, 6.796, 11.285], [9.753, 3.099, 7.663], [6.68, 8.258, 11.823], [5.626, 4.54, 5.432], [3.855, 8.33, 7.746], [4.02, 8.399, 6.116], [4.667, 7.1, 5.38], [5.421, 1.825, 5.692], [1.115, 1.322, 7.872], [5.654, 10.242, 10.46], [2.792, 3.655, 7.707], [5.012, 0.698, 8.042], [2.661, 8.774, 8.768], [3.067, 4.83, 5.312], [4.301, 3.856, 12.238], [8.626, 5.834, 9.007], [2.742, 0.143, 16.081], [7.753, 0.172, 16.877], [2.175, 2.036, 22.687], [5.544, 6.437, 15.086], [2.234, 6.838, 17.308], [0.469, 8.048, 16.768], [7.424, 8.434, 22.26], [2.173, 5.848, 21.165], [0.424, 8.435, 22.262], [0.425, 3.183, 22.262], [7.425, 6.961, 20.872], [9.163, 0.404, 19.043], [0.424, 9.685, 20.678], [4.016, 7.948, 17.154], [0.425, 1.712, 20.872], [5.675, 7.289, 22.686], [0.425, 4.435, 20.679], [5.515, 6.581, 17.024], [9.172, 9.728, 22.633], [9.217, 8.35, 18.73], [3.794, 5.301, 17.035], [2.022, 6.554, 15.137], [9.173, 2.036, 22.686], [2.124, 3.07, 18.78], [3.925, 8.434, 22.263], [7.423, 1.711, 20.872], [5.874, 1.568, 17.219], [5.674, 5.847, 21.164], [5.671, 5.576, 18.96], [8.728, 7.365, 15.493], [2.111, 5.565, 18.969], [7.528, 2.731, 16.949], [2.174, 7.287, 22.688], [7.473, 5.451, 16.992], [5.673, 0.598, 21.162], [9.174, 7.287, 22.687], [5.816, 0.25, 18.771], [10.057, 5.698, 13.742], [3.922, 4.433, 20.681], [0.501, 9.396, 18.538], [7.424, 9.684, 20.676], [0.109, 7.3, 14.805], [3.922, 9.684, 20.679], [6.598, 2.668, 14.024], [2.172, 9.729, 22.636], [2.173, 0.598, 21.163], [0.424, 6.962, 20.873], [9.174, 0.599, 21.161], [5.674, 2.038, 22.687], [5.673, 4.479, 22.638], [5.753, 3.03, 18.746], [3.964, 2.39, 17.135], [7.424, 3.183, 22.262], [3.924, 1.711, 20.873], [9.144, 5.565, 19.053], [3.924, 6.96, 20.876], [7.422, 4.434, 20.679], [2.171, 4.478, 22.639], [7.439, 4.176, 18.569], [9.174, 5.848, 21.163], [7.53, 9.589, 18.58], [0.258, 0.267, 16.986], [6.958, 8.032, 17.46], [2.098, 1.456, 17.375], [3.929, 4.027, 18.579], [9.174, 4.477, 22.636], [2.033, 0.334, 19.0], [9.246, 1.6, 17.385], [5.674, 9.729, 22.635], [0.454, 4.23, 18.533], [9.037, 6.837, 17.416], [3.924, 3.183, 22.263], [9.973, 1.737, 11.831], [1.978, 8.156, 18.797], [7.575, 8.907, 15.675], [7.336, 4.995, 14.426], [4.178, 9.579, 16.204], [0.49, 2.783, 16.771], [1.215, 4.192, 14.702], [0.23, 5.536, 16.947], [3.815, 6.665, 14.412], [3.604, 8.995, 18.976], [1.046, 10.209, 15.318], [3.145, 0.605, 14.357], [9.254, 3.066, 18.774]]}, "structure_after_r2SCAN": {"cell_angstrom": [10.5, 10.5, 28.0], "elements": "O O O O O Si O Si O O O O Si O Si O Si O Si O O O O Si O Si Si Si O Si O O O Si O Si Si O Si Si O O Si O O Si O Si O O O O O O O Si Si O O O O Si O O O O O O Si O O Si O O O O Hf O Hf Hf Hf Hf O O O O O O O Hf O O O O O O Hf O Hf Hf O O O O O O Hf O O O O Hf O Hf O O O Hf O Hf O O O O Hf O O O O O Hf Hf Hf O O Hf Hf O O Hf O Hf Hf Hf O O Li Sr Li O Sr O Li Li Li Li O", "tags": "1110100010101001100111111110100100011111110100100011001110100000010000101121112222212122212111212212111121221121212122222211221222121111121121121111111111111", "positions_angstrom": [[4.054, 1.924, 10.305], [2.398, 7.622, 9.882], [5.716, 5.865, 11.509], [7.817, 4.798, 8.078], [0.141, 4.153, 12.151], [1.522, 1.25, 6.327], [5.402, 3.393, 7.821], [4.64, 0.647, 6.458], [6.306, -0.081, 13.096], [2.52, 8.545, 5.507], [3.997, 4.766, 9.824], [1.077, 5.396, 6.808], [4.46, 0.528, 9.558], [9.558, 6.74, 8.039], [8.636, 4.002, 6.922], [9.491, 0.954, 9.334], [1.969, 7.256, 11.392], [3.071, 0.876, 6.213], [10.462, 2.067, 8.68], [4.922, 0.569, 15.21], [2.132, 8.549, 12.355], [7.451, 6.804, 9.637], [4.168, 1.362, 12.935], [9.78, 5.582, 11.896], [1.421, 0.393, 13.447], [0.927, 9.646, 12.645], [5.576, 1.199, 13.838], [1.106, 8.886, 6.224], [8.177, 6.188, 12.093], [4.436, 5.568, 5.826], [0.708, 10.421, 5.764], [0.692, 2.919, 9.828], [4.964, 9.688, 5.824], [10.241, 6.297, 6.62], [1.336, 2.779, 5.721], [6.631, 9.872, 11.616], [4.269, 5.204, 11.339], [8.105, 10.343, 11.215], [3.642, 2.382, 11.814], [9.535, 0.438, 10.874], [3.084, 6.158, 11.933], [9.428, 5.184, 10.244], [2.011, 4.146, 6.354], [0.215, 9.869, 11.172], [1.316, 8.785, 7.851], [4.153, 4.334, 8.306], [2.053, 2.537, 11.993], [5.995, 3.208, 6.296], [0.04, 7.7, 5.842], [4.352, 5.691, 7.446], [0.468, 6.719, 11.6], [-0.176, 8.935, 13.634], [7.597, 3.036, 6.191], [9.241, 5.176, 5.952], [3.103, 10.133, 9.51], [0.571, 2.812, 11.418], [7.002, 6.811, 11.18], [9.753, 3.099, 7.663], [6.578, 8.266, 11.691], [5.626, 4.54, 5.432], [3.855, 8.33, 7.746], [4.02, 8.399, 6.116], [4.667, 7.1, 5.38], [5.421, 1.825, 5.692], [1.115, 1.322, 7.872], [5.593, 10.346, 10.475], [2.792, 3.655, 7.707], [5.012, 0.698, 8.042], [2.661, 8.774, 8.768], [3.067, 4.83, 5.312], [4.272, 3.836, 12.19], [8.626, 5.834, 9.007], [2.29, -0.007, 16.004], [7.195, -0.009, 16.667], [1.561, 1.872, 22.472], [5.021, 6.292, 14.855], [1.725, 6.754, 17.169], [-0.069, 7.911, 16.629], [6.81, 8.269, 22.045], [1.559, 5.683, 20.95], [-0.19, 8.27, 22.047], [-0.19, 3.019, 22.047], [6.81, 6.796, 20.657], [8.568, 0.248, 18.824], [-0.191, 9.521, 20.462], [3.516, 7.816, 17.008], [-0.189, 1.548, 20.657], [5.061, 7.124, 22.471], [-0.189, 4.271, 20.464], [4.963, 6.408, 16.79], [8.558, 9.563, 22.418], [8.633, 8.195, 18.507], [3.201, 5.164, 16.806], [1.574, 6.557, 15.008], [8.559, 1.872, 22.471], [1.532, 2.929, 18.589], [3.311, 8.269, 22.048], [6.809, 1.546, 20.657], [5.237, 1.431, 17.09], [5.059, 5.683, 20.949], [5.082, 5.414, 18.722], [8.243, 7.268, 15.251], [1.527, 5.421, 18.763], [6.901, 2.55, 16.818], [1.56, 7.122, 22.473], [6.914, 5.282, 16.751], [5.059, 0.434, 20.946], [8.56, 7.122, 22.472], [5.195, 0.048, 18.555], [9.776, 5.618, 13.66], [3.308, 4.269, 20.466], [-0.079, 9.249, 18.337], [6.809, 9.52, 20.461], [-0.316, 7.292, 14.671], [3.308, 9.519, 20.464], [6.399, 2.53, 13.937], [1.557, 9.564, 22.421], [1.559, 0.434, 20.948], [-0.19, 6.797, 20.658], [8.56, 0.434, 20.946], [5.06, 1.873, 22.472], [5.059, 4.315, 22.423], [5.133, 2.876, 18.591], [3.366, 2.314, 16.912], [6.81, 3.018, 22.047], [3.31, 1.547, 20.658], [8.536, 5.413, 18.824], [3.31, 6.795, 20.661], [6.808, 4.27, 20.464], [1.557, 4.314, 22.424], [6.844, 4.016, 18.361], [8.56, 5.683, 20.948], [6.948, 9.419, 18.358], [-0.294, 0.13, 16.766], [6.413, 7.856, 17.221], [1.509, 1.325, 17.21], [3.329, 3.904, 18.375], [8.559, 4.312, 22.42], [1.436, 0.194, 18.81], [8.655, 1.443, 17.177], [5.06, 9.564, 22.42], [-0.145, 4.088, 18.322], [8.45, 6.688, 17.186], [3.31, 3.018, 22.048], [9.912, 1.736, 11.785], [1.437, 8.056, 18.641], [7.054, 8.799, 15.451], [6.924, 4.945, 14.208], [3.711, 9.394, 16.003], [-0.094, 2.657, 16.588], [0.861, 4.168, 14.748], [-0.329, 5.402, 16.733], [3.317, 6.621, 14.167], [3.027, 9.014, 18.696], [0.652, 10.185, 15.114], [2.965, 0.651, 14.364], [8.666, 2.912, 18.563]]}, "run_times": ["melt and quench of 2 cells with the learned potential PET-MAD, 64 runs (157 atoms): 3,216 to 5,076 s each on 4 vCPUs (AMD EPYC).", "r²SCAN relaxation, 128 runs (157 atoms): 80 to 782 s each on 16 vCPUs (AMD EPYC, Intel Xeon).", "HSE06 single point, 4 runs (157 atoms): 375 to 654 s each on 16 vCPUs (AMD EPYC)."]}